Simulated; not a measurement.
{"formula": "HfCo4Al", "space_group": "F-43m", "property": "magnetocrystalline anisotropy and orbital moments", "method": {"name": "r²SCAN with spin–orbit coupling, by second variation with a local stand-in for r²SCAN's exchange–correlation kernel in the spins' response", "program": "dft", "known_error": "We haven't tested its orbital moments against measurements."}, "notes": ["Orbital moments are means over a site's atoms, within atomic spheres, in second variation, and positive where parallel to the atom's spin.", "The finest k-mesh has 512 points, with 54 empty bands and a smearing of 0.1 eV.", "The remaining notes are on the crystal's structure and ground state.", "r²SCAN puts the magnetic metals Cr, Fe and Co too low in energy beside many of their compounds, so one that has been made can seem unstable, most of all where that element is among its competing phases.", "r²SCAN can give a metal moments that are too large, or that the real one lacks, and can choose the wrong order."], "structure": {"cell": {"a": 6.753}, "sites": [["Hf", "4a", 0, 0, 0], ["Co", "16e", 0.6253, 0.6253, 0.6253], ["Al", "4c", 0.25, 0.25, 0.25]], "relaxed_in": "r²SCAN", "starting_structure": "a calculated one from the Alexandria database"}, "values": {"anisotropy_constant_MJ_per_m3": null, "spin_magnetisation_T": 0.8, "orbital_moments_μB": {"spins along a": {"Hf": -0.021, "Co": 0.078}}}, "ground_state": {"method": "r²SCAN", "program": "dft", "energy_above_hull_meV_per_atom": 89, "magnetic_order": "ferromagnetic"}, "notes_on_the_results": {"notes": ["Spin–orbit coupling is added to the collinear state by second variation. In r²SCAN the spin moments within atomic spheres are Hf −0.28, Co 1.55 μB.", "The crystal and its order are cubic, so to second order in the coupling no direction is favoured. The fourth-order constant that is left isn't calculated. In a metal it is usually some hundredths of a MJ/m³, but can be much more where an atom has a large orbital moment."]}, "run_times": {"this_property": ["r²SCAN single point with force-theorem magnetic anisotropy (6 atoms, 8×8×8 k-mesh, spin-polarised): 70 s on 4 vCPUs (Intel Xeon)."]}}